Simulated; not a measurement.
{"formula": "FeCoP", "space_group": "P-62m", "property": "magnetocrystalline anisotropy and orbital moments", "method": {"name": "r²SCAN with spin–orbit coupling, in the projected form, by second variation, summed by tetrahedra, without the spins' canting", "program": "dft", "known_error": "On 20 ferromagnetic metals in our tests, given their measured structures and orders, it had the measured easy direction for 16 and the anisotropy constant within a factor of two for 10, but another order can reverse its sign. r²SCAN has no unique form for spins that can tilt. On 60 random magnets with small cells, in the DFT code but with smearing, older PAW data and coarser k-meshes, the spin–orbit part in its multicollinear form, which we trust less, differed from the projected form's by a median of 21%, and had the other sign for 6."}, "notes": ["The anisotropy is for 0 K, and includes the dipolar energy. We haven't tested the orbital moments against measurements.", "An element's sites are numbered as they come in the structure.", "The remaining notes are on the crystal's structure and ground state.", "r²SCAN puts the magnetic metals Cr, Fe and Co too low in energy beside many of their compounds, so one that has been made can seem unstable, most of all where that element is among its competing phases.", "r²SCAN can give a metal moments that are too large, or that the real one lacks, and can choose the wrong order."], "caution": "The crystal's structure or ground state is in some doubt; see the notes after the results.", "structure": {"cell": {"a": 5.68, "c": 3.444}, "sites": [["Fe", "3f", 0.2573, 0, 0], ["Co", "3g", 0.5976, 0, 0.5], ["P", "1b", 0, 0, 0.5], ["P", "2c", "1/3", "2/3", 0]], "relaxed_in": "r²SCAN", "starting_structure": "a calculated one from the Open Quantum Materials Database"}, "values": {"anisotropy_constant_MJ_per_m3": -0.93, "anisotropy_energy_meV_per_magnetic_atom": -0.094, "easy_plane_at_right_angles_to": "c", "direction_is_clear_of_the_k_point_error": true, "field_that_turns_it_out_of_the_plane_T": 3.1, "spin_magnetisation_T": 0.76, "orbital_moments_μB": {"spins along c": {"Fe": 0.006, "Co": 0.039}, "spins along a": {"Fe": 0.018, "Co": 0.038}}}, "ground_state": {"method": "r²SCAN", "program": "dft", "energy_above_hull_meV_per_atom": 126, "magnetic_order": "ferromagnetic"}, "notes_on_the_results": {"notes": ["Spin–orbit coupling is added to the collinear state by second variation. In r²SCAN the spin moments within atomic spheres are Fe 1.06, Co 1.18, P1 −0.05, P2 −0.05 μB. The magnetic atoms are taken to be those of Fe and Co.", "The spins lie in the plane at right angles to c. Along c they cost 0.094 meV per magnetic atom more, so K = −0.93 MJ/m³, to within about 0.05 from the k-points and how they are summed.", "In meV per magnetic atom, the energy along a less that along c is made of −0.083 from spin–orbit coupling in second variation with smearing, −0.011 from removing the smearing and +0.000 from the dipolar fields between the atoms (without a sample's shape). Half the change in each element's spin–orbit energy is Fe −0.038, Co −0.047, P +0.001. That splits what two elements cause together equally between them, and would add up to the first part if second order were exact.", "Orbital moments are means over a site's atoms, projected on orthogonalised (Löwdin) atomic orbitals, in second variation, and positive where parallel to the atom's spin.", "As a magnet it has no easy axis, and so no magnetic hardness.", "The dipolar part is summed over the spin density of the run without spin–orbit coupling. It leaves out each atom's field on itself, taking an atom to be all the points that lie nearest to it.", "In its projected form, r²SCAN sees the spin density only along the direction that is being tested, so a tilt of the spins away from that direction has no exchange field. Symmetry lets the spins cant when they lie along some of these directions. The projected form leaves out the energy of that canting, which can exceed the whole anisotropy, and reverse its sign.", "The finest k-mesh has 4,312 points. The directions' energies are summed on it by tetrahedra, which have no smearing but converge more slowly with the k-mesh. The density, the spin and orbital moments and the elements' shares have a Gaussian smearing of 0.1 eV. The PAW data and the cutoff, of 561 eV, are the defaults of the DFT code.", "The remaining notes are on the crystal's structure and ground state.", "The crystal lies 126 meV per atom above another structure of this formula, one from the Materials Project in space group Pnma."]}, "run_times": {"this_property": ["r²SCAN single point (9 atoms, 539 k-points, spin-polarised): 13 s on 4 vCPUs (AMD EPYC).", "NumPy and SciPy, dipolar sum over the spin density: 3 s on 4 vCPUs (AMD EPYC).", "r²SCAN single point with force-theorem magnetic anisotropy, continued from the converged state (9 atoms, 539 k-points, 4,312-point k-mesh for the non-self-consistent bands, spin-polarised): 2.2 min on 4 vCPUs (AMD EPYC).", "Together these used 9.9 vCPU-minutes."]}}